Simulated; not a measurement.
{"formula": "Ca4P6O19", "space_group": "P-1", "property": "point defect", "of": {"defect": "Y on Ca's site", "site": ["Ca", "2i", 0.0986, 0.6484, 0.3338]}, "method": {"name": "r²SCAN supercell at one k-point, searched from several starting structures in PBEsol, corrected for its size, and set against HSE06's band edges", "program": "VASP 6.6.1, with our DFT code for the band edges and the permittivity, and pydefect 0.10.1 for the correction"}, "notes": ["This Y has its usual valence at a charge of +1, so at −1 the last electrons may be trapped on the host's atoms beside it. Only the nearest neighbours are listed, so longer bonds may be left out. Where Y has a partly filled d shell, its levels are less sure, since r²SCAN misplaces such a shell. HSE06 often makes so wide a gap too narrow, by a few tenths of an eV or, in the widest, by over 2 eV, so levels may lie further from one edge or both than is given, and one just inside the true gap may be missed. The edges' error also passes into the formation energies of charged states, and of those with a shallow or localised carrier.", "The remaining notes are on the crystal's structure and ground state.", "The gap in r²SCAN is typically 20 to 30% too narrow, by our tests."], "structure": {"cell": {"a": 6.872, "b": 9.173, "c": 12.82, "alpha": 109.59, "beta": 99.91, "gamma": 91.63}, "sites": [["Ca", "2i", 0.0264, 0.1837, 0.1478], ["Ca", "2i", 0.0986, 0.6484, 0.3338], ["Ca", "2i", 0.1878, 0.0094, 0.6348], ["Ca", "2i", 0.3537, 0.8716, 0.1223], ["P", "2i", 0.125, 0.1875, 0.88], ["P", "2i", 0.2049, 0.6307, 0.6212], ["P", "2i", 0.2728, 0.0526, 0.3754], ["P", "2i", 0.2857, 0.4621, 0.0923], ["P", "2i", 0.3733, 0.3314, 0.5833], ["P", "2i", 0.465, 0.759, 0.8496], ["O", "2i", 0.0023, 0.1172, 0.9436], ["O", "2i", 0.0061, 0.7753, 0.2126], ["O", "2i", 0.0496, 0.5941, 0.6795], ["O", "2i", 0.1113, 0.0958, 0.2973], ["O", "2i", 0.1286, 0.4324, 0.1523], ["O", "2i", 0.1601, 0.7245, 0.5462], ["O", "2i", 0.1792, 0.9681, 0.4417], ["O", "2i", 0.2197, 0.2677, 0.6307], ["O", "2i", 0.2404, 0.35, 0.9652], ["O", "2i", 0.2891, 0.0892, 0.8369], ["O", "2i", 0.2887, 0.477, 0.5504], ["O", "2i", 0.3066, 0.8138, 0.9163], ["O", "2i", 0.3355, 0.6204, 0.0943], ["O", "2i", 0.3502, 0.1336, 0.1202], ["O", "2i", 0.3892, 0.2156, 0.4635], ["O", "2i", 0.3902, 0.7255, 0.7181], ["O", "2i", 0.4241, 0.6185, 0.3492], ["O", "2i", 0.4378, 0.9725, 0.3201], ["O", "2i", 0.4901, 0.4047, 0.1422]], "relaxed_in": "r²SCAN", "starting_structure": "a calculated one from the Materials Project"}, "values": {"host_band_gap_eV": 7.43, "stable_charges": [1, -1], "transition_levels": [{"charges": "+1/-1", "above_valence_band_eV": 4.39, "below_conduction_band_eV": 3.05}], "formation_energy_with_fermi_level_at_valence_band_top_eV": {"+1": -3.23, "-1": 5.54}, "formation_energy_with_fermi_level_in_mid_gap_eV": 0.49, "growth_for_these_energies": {"favours_the_defect": "most", "chemical_potentials_from_elements_at_0_K_eV": {"Y": -7.05, "Ca": -5.36}, "in_equilibrium_with": ["elemental P", "solid Ca₂P₂O₇", "solid CaP₂O₆", "solid YPO₄ from the Materials Project"]}}, "ground_state": {"method": "r²SCAN", "program": "our DFT code", "energy_above_hull_meV_per_atom": 1, "magnetic_order": "none"}, "notes_on_the_results": {"notes": ["Charges from +1 to −1 were calculated, in a supercell of 116 atoms whose images lie 11.3 Å apart. There, at one mean-value k-point, away from Γ, VASP relaxed 13 defect structures with PBEsol, and then, with r²SCAN, the best at each charge that the defect held. A relaxation stops, often at its first step in the second functional, once it is predicted to gain under 4 meV more in the first or 8 meV in the second, and that gain is counted. One that runs out of steps may have up to 50 meV left. The size correction (after Kumagai and Oba) uses a static permittivity of 6.1 to 10.7 by axis. Of three sites it is on the one that is lowest at a charge of +1, by 0.16 and 0.21 eV in PBEsol. Its other charges were started only there, and on another site its levels may differ. Of the four sites that Ca has, only three were calculated.", "Aligned by the mean electrostatic potential, HSE06's valence-band top lies 0.83 eV below r²SCAN's, and its conduction-band bottom 0.35 eV above r²SCAN's, whose gap is 6.26 eV with the supercell's settings. Unless it is said below, a deep level stays put while those edges move, so its depth changes by that edge's shift.", "The level (+1/−1) takes more than one electron at once (negative U), and there the charge 0 lies 1.64 eV higher.", "At a charge of +1, it has 7 O at 2.18 to 2.55 Å, where Ca had 6 O at 2.24 to 2.54 Å. At a charge of −1, it has 7 O at 2.16 to 2.53 Å, where Ca had 6 O at 2.24 to 2.54 Å, and 2 P atoms have moved 0.9 Å off their sites.", "With the Fermi level at the valence-band top, the formation energy is 2.79 eV at a charge of 0. By these runs that charge is never stable.", "O₂ is taken as no richer than at 1000 K and 1 bar, and all else is at 0 K. With the Fermi level less than 3.23 eV above the valence-band top, or less than 1.89 eV below the conduction-band bottom, its energy is below zero, so it would form until it had pushed the Fermi level back."], "on_the_method": {"known_error": "Twenty donors' levels were 0.15 eV from measured ones on average, but the seven deeper than 0.1 eV were 0.4 off and the worst 1.4; formation energies were 0.5 eV off for Schottky and Frenkel pairs, nearly all in halides, and a like calculation of neutral oxygen vacancies was 0.8 eV off."}}, "run_times": {"this_property": ["Our DFT code, r²SCAN single point (58 atoms, 18 k-points): 13 s on 16 vCPUs (AMD EPYC).", "Our DFT code, HSE06 single point with band energies (58 atoms, 12 k-points, bands at 1 k-point): 4.4 min on 32 vCPUs (AMD EPYC).", "Our DFT code, r²SCAN single point with band energies (58 atoms, 36 k-points, bands at 4 k-points): 26 s on 16 vCPUs (AMD EPYC).", "Our DFT code, r²SCAN DFPT Γ-point phonons, permittivity and Born charges with their ground state (58 atoms, 18 k-points, further k-points of its own for the field's response): 5.6 min on 16 vCPUs (AMD EPYC).", "pydefect, finite-size charge corrections, 12 runs: 2 to 3 s each on 4 vCPUs (AMD EPYC), summing to 34 s.", "Its runs, timed or not, include those on the perfect crystal, and any on an element, but not those behind its hull of competing phases."]}}